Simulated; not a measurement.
{"formula": "La3Ag2Al", "space_group": "P-3m1", "property": "orbital make-up of the electronic states", "method": {"name": "r²SCAN, with Löwdin's projections of the states", "program": "our DFT code", "known_error": "In our tests on 61 crystals, our DFT code and VASP agreed within 0.05 eV on a centre and 1 point on a share nine times in ten, but another choice of orbitals often changes a share by 10 to 60% of itself, and typically moves a centre by 0.1 eV, or by 0.3 for an early metal's d and 0.7 for a metal's p."}, "notes": ["Our DFT code projects the states on free atoms' orbitals, made orthogonal by Löwdin's method, and our own script averages over energy, so counts and shares are approximate.", "A shell's centre is the mean energy of the middle 80% of its filled states, over all its element's atoms, and its marks are the means around their 10% and 90% points. Its count includes its share of the bonds, so a formally empty shell has one too.", "Energies are from the Fermi level, and states are counted down to −12 eV, or −17 for La 5d and Al 3p. A shell may have gaps between its marks, so its centre is a mean and needn't be a level. Weight in a distant band can pull a mark far out, and the centre too.", "Densities of states are of both spins, and are converged to about 5%, except beside narrow peaks and in dips. Those at the Fermi level are averaged over about 0.1 eV, so beside a steep edge they take in its tail.", "The rest of the states lies in shells that aren't named, such as most elements' outer s, or in no orbital, as between the atoms. Most metals' empty p shells aren't projected on, so their neighbours' counts and shares take in part of that weight.", "The d shell of La is wide enough to take in part of the neighbours' states, so its weight in the filled states and at the Fermi level can be too high.", "The f shell of La is empty in the free atom, so its count is mixed in from other states, and its weight in the filled states and at the Fermi level depends much on the projection."], "caution": "The crystal's structure or ground state is in some doubt; see the notes after the results.", "values": {"filled_shells": {"La 5d": {"electrons_per_atom": 2.2, "centre_eV": -1.76, "lower_mark_eV": -4.8, "upper_mark_eV": -0.2}, "La 4f": {"electrons_per_atom": 0.1, "centre_eV": -1.34, "lower_mark_eV": -4.8, "upper_mark_eV": -0.2}, "Ag 4d": {"electrons_per_atom": 9.7, "centre_eV": -5.03, "lower_mark_eV": -5.3, "upper_mark_eV": -4.7}, "Al 3p": {"electrons_per_atom": 2.2, "centre_eV": -1.28, "lower_mark_eV": -3.2, "upper_mark_eV": -0.4}}, "states_at_the_fermi_level_per_eV_per_atom": 0.89, "mean_states_per_eV_per_atom_in_ranges_from_the_fermi_level": {"−1.5 to 0 eV": 0.75, "−0.3 to 0 eV": 0.73, "0 to 0.3 eV": 1.19, "0 to 1.5 eV": 1.24}, "shares_at_the_fermi_level_percent": {"La 5d": 71, "Al 3p": 9, "La 4f": 6, "Ag 4d": 3, "the rest": 11}, "states_at_the_fermi_level_per_eV_per_atom_of_its_element": {"La 5d": 1.26, "La 4f": 0.1, "Ag 4d": 0.093, "Al 3p": 0.47}}, "structure": {"cell": {"a": 5.406, "c": 13.274}, "sites": [["La", "2c", 0, 0, 0.2512], ["La", "2d", "1/3", "2/3", 0.0807], ["La", "2d", "1/3", "2/3", 0.5813], ["Ag", "1a", 0, 0, 0], ["Ag", "1b", 0, 0, 0.5], ["Ag", "2d", "1/3", "2/3", 0.3268], ["Al", "2d", "1/3", "2/3", 0.8306]], "relaxed_in": "r²SCAN", "starting_structure": "a calculated one from the Alexandria database"}, "ground_state": {"method": "r²SCAN", "program": "our DFT code", "energy_above_hull_meV_per_atom": 38, "magnetic_order": "ferromagnetic", "kind_of_order_is_decided_in_this_method": false}, "notes_on_the_results": {"notes": ["Within 1.5 eV of the Fermi level the density of states, per eV and atom and averaged over about 0.1 eV, is highest (2.83) at the upper end of that range. Within 1.5 eV of the Fermi level it is lowest (0.49) at the lower end of that range.", "The remaining notes are on the crystal's structure and ground state.", "Another structure of this formula, one from Alexandria in space group P4/mmm, lies 12 meV per atom below the crystal.", "The magnetic order is undecided, since the lowest states are too close to rank with confidence. DFT often gives a metal weak moments that the real one lacks, so this one's may not be real."]}, "run_times": {"this_property": ["Our DFT code, r²SCAN single point with density of states (12 atoms, 192 k-points, 980-point k-mesh for the density of states, spin-polarised): 93 s on 16 vCPUs (Intel Xeon)."]}}